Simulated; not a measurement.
{"formula": "Sr2Pd3Bi4", "space_group": "Fmmm", "property": "Bader charges", "method": {"name": "r²SCAN+rVV10, with Bader's analysis of the density", "program": "our DFT code", "known_error": "In our tests on over 100 crystals, our DFT code's and VASP's mean charges of an element differed by 0.01 e in the median, and by about 0.3 e at most, in perchlorates, where our DFT code's match a calculation with all the electrons."}, "notes": ["Sites are numbered by element in the order of the structure's list, and are given only where an element's atoms differ by 0.05 e or more.", "A Bader charge is not an oxidation state: in a salt it's usually smaller, and in an alloy it also counts how the atoms share the space.", "Our own script averages the atoms' charges, and gives any maximum of the density on a bond between two like atoms of a non-metal or metalloid to those atoms.", "Electrons between the atoms, as in an electride, count as an atom's unless the density has a maximum there.", "The values leave out spin–orbit coupling."], "values": {"mean_charges_e": {"Sr": 1.4, "Pd": -0.58, "Bi": -0.27}, "charges_of_unlike_sites_e": {"Pd1": -0.65, "Pd2": -0.54}, "mean_basin_volumes_Å3": {"Sr": 20.9, "Pd": 22.4, "Bi": 32.6}}, "structure": {"cell": {"a": 6.086, "b": 10.911, "c": 14.417}, "sites": [["Sr", "8i", 0, 0, 0.3685], ["Pd", "4a", 0, 0, 0], ["Pd", "8e", 0.25, 0.25, 0], ["Bi", "16m", 0, 0.161, 0.1463]], "relaxed_in": "r²SCAN+rVV10", "starting_structure": "a calculated one from the Alexandria database"}, "ground_state": {"method": "r²SCAN+rVV10", "program": "our DFT code", "energy_above_hull_meV_per_atom": 82, "magnetic_order": "none"}, "notes_on_the_results": {"notes": ["The remaining notes are on the crystal's structure and ground state.", "The crystal lies 82 meV per atom above another structure of this formula, one built by analogy with a form of Ca₂Pd₃Sb₄, in space group I4/mmm."]}, "run_times": {"this_property": ["Our DFT code, r²SCAN+rVV10 single point with Bader charges (9 atoms, 8×8×8 k-mesh): 21 s on 16 vCPUs (Intel Xeon)."]}}